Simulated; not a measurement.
{"formula": "CsTl2PbBr5", "space_group": "Immm", "property": "band gap", "method": {"name": "HSE06, without phonons or spin–orbit coupling, but for the values that name the coupling", "program": "dft", "known_error": "In our tests on ten halides of Tl or Pb, HSE06 without spin–orbit coupling missed the measured gap by 0.3 eV on average, either way."}, "notes": ["The change that spin–orbit coupling makes to the gap is from HSE06 made self-consistent with it.", "In our tests on five halides of Tl or Pb, HSE06's gap with the coupling was 0.4 to 1.0 eV narrower than the measured one.", "Coordinates of k are in the reciprocal axes of the conventional cell."], "structure": {"cell": {"a": 5.7, "b": 7.918, "c": 16.012}, "sites": [["Cs", "2a", 0, 0, 0], ["Tl", "4j", 0.5, 0, 0.2926], ["Pb", "2c", 0.5, 0.5, 0], ["Br", "2d", 0.5, 0, 0.5], ["Br", "8l", 0, 0.2543, 0.3622]], "relaxed_in": "r²SCAN+rVV10", "starting_structure": "a calculated one from the Alexandria database"}, "values": {"band_gap_eV": 3.06, "gap_type": "direct", "valence_top_at": "zone-boundary point k = (0.5, 0, 0.5)", "conduction_bottom_at": "zone-boundary point k = (0.5, 0, 0.5)", "least_direct_gap_eV": 3.06, "band_gap_with_spin_orbit_eV": 2.36, "least_direct_gap_with_spin_orbit_eV": 2.36}, "ground_state": {"method": "r²SCAN+rVV10", "program": "dft", "energy_above_hull_meV_per_atom": 78, "band_gap_eV": 2.73, "band_gap_with_spin_orbit_eV": 2.03, "magnetic_order": "none"}, "run_times": {"this_property": ["HSE06 single point with band energies, 2 runs (9 atoms): 13 s (9 k-points, bands at 1 k-point) and 24 s (32 k-points, bands at 3 k-points) on 16 vCPUs (Intel Xeon).", "HSE06+SOC single point with band energies (9 atoms, 9 k-points, bands at 1 k-point): 52 s on 16 vCPUs (Intel Xeon).", "Together these used 24 vCPU-minutes."]}}